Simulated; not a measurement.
{"formula": "V12Au3Ge", "space_group": "Pmmm", "property": "electric field gradients and quadrupole couplings", "method": {"name": "r²SCAN", "program": "dft", "known_error": "These runs use the DFT code's usual PAW data, as the ground state did."}, "notes": ["The gradients are for atoms at rest. Vzz is the tensor's principal value of largest size. A coupling is the size of eQVzz/h, for the isotope's tabulated quadrupole moment Q (Stone, IAEA, INDC(NDS)-0833, 2021). A site's number counts its element's sites in the structure's order.", "Spin–orbit coupling is left out, which can move the gradients at and beside Au. In our tests it moved some heavy elements' by next to nothing, and Bi's in Bi₂Se₃ by over half.", "The remaining notes are on the crystal's structure and ground state.", "r²SCAN can give a metal moments that are too large, or that the real one lacks, and can choose the wrong order."], "caution": "Some of these results are doubtful; see the notes after them.", "structure": {"cell": {"a": 4.862, "b": 4.852, "c": 9.715}, "sites": [["V", "2i", 0.2497, 0, 0], ["V", "2j", 0.2554, 0, 0.5], ["V", "2r", 0, 0.5, 0.1233], ["V", "2r", 0, 0.5, 0.3746], ["V", "4v", 0.5, 0.2517, 0.2554], ["Au", "1f", 0.5, 0.5, 0], ["Au", "2q", 0, 0, 0.25], ["Ge", "1h", 0.5, 0.5, 0.5]], "relaxed_in": "r²SCAN", "starting_structure": "a calculated one from the Alexandria database"}, "values": {"sites": {"V1": {"Vzz_1e21_V_per_m2": -0.37, "asymmetry": 0.79, "isotope": "51V", "quadrupole_coupling_size_MHz": 0.461, "highest_NQR_line_MHz": 0.092}, "V2": {"Vzz_1e21_V_per_m2": 1.95, "asymmetry": 0.62, "isotope": "51V", "quadrupole_coupling_size_MHz": 2.45, "highest_NQR_line_MHz": 0.505}, "V3": {"Vzz_1e21_V_per_m2": 0.67, "asymmetry": 0.33, "isotope": "51V", "quadrupole_coupling_size_MHz": 0.846, "highest_NQR_line_MHz": 0.179}, "V4": {"Vzz_1e21_V_per_m2": 1.52, "asymmetry": 0.52, "isotope": "51V", "quadrupole_coupling_size_MHz": 1.92, "highest_NQR_line_MHz": 0.399}, "V5": {"Vzz_1e21_V_per_m2": 1.34, "asymmetry": 0.64, "isotope": "51V", "quadrupole_coupling_size_MHz": 1.68, "highest_NQR_line_MHz": 0.344}, "Au1": {"Vzz_1e21_V_per_m2": 3.41, "asymmetry": 0.85, "Vzz_axis": "along c", "isotope": "197Au", "quadrupole_coupling_size_MHz": 45.2, "highest_NQR_line_MHz": 25.2}, "Au2": {"Vzz_1e21_V_per_m2": 2.5, "asymmetry": 0.27, "Vzz_axis": "at 37° to its shortest bond (to V)", "isotope": "197Au", "quadrupole_coupling_size_MHz": 33.0, "highest_NQR_line_MHz": 16.7}, "Ge": {"Vzz_1e21_V_per_m2": 1.89, "asymmetry": 0.98, "isotope": "73Ge", "quadrupole_coupling_size_MHz": 8.96, "highest_NQR_line_MHz": 1.37}}}, "ground_state": {"method": "r²SCAN", "program": "dft", "energy_above_hull_meV_per_atom": 5, "magnetic_order": "antiferromagnetic", "kind_of_order_is_decided_in_this_method": false}, "notes_on_the_results": {"notes": ["By Löwdin's projections in the DFT code, Au1's d orbitals hold 9.44 electrons, and dxy + dx²−y² − (dxz + dyz)/2 − dz² is −0.01, with z along the axis of Vzz; Au2's d orbitals hold 9.43 electrons, and dxy + dx²−y² − (dxz + dyz)/2 − dz² is 0.00, with z along the axis of Vzz. These counts move charge from anions to cations, so they compare only between sites with like neighbours, and to about 0.03 electron. A positive imbalance makes Vzz more positive, but uneven p orbitals, which aren't counted, often outweigh it.", "The gradient at Au1 and Au2 is less sure than the known error says. Those of linear gold(I) were 11 to 38% too small, and those of square-planar gold(III) up to 1.9 mm/s off, most of all where the measured one is near zero.", "At V1, V2, V3, V4, V5 and Ge, a coarser mesh of k-points may change the gradient by up to a quarter, or by 0.04 × 10²¹ V/m² where it is small.", "The gradients are those of the magnetic state, whose order, uneven filling of the orbitals or slight distortion can give a site a gradient or an asymmetry that the structure's symmetry forbids. Where it makes a site's atoms differ, the largest is given. Vzz runs from +1.24 to +1.34 at V5. An NQR line leaves out the hyperfine field of that order, which would split it.", "Where the asymmetry is near 1, Vzz's sign and axis say little.", "The remaining notes are on the crystal's structure and ground state.", "The magnetic order is undecided, since the lowest states are too close to rank with confidence.", "In its magnetic order, a distortion strains the crystal by up to 0.2% and shifts atoms by up to 0.05 Å, which is averaged out in the structure that is given."]}, "run_times": {"this_property": ["r²SCAN single point with electric field gradients (16 atoms, 800 k-points, spin-polarised): 16 min on 16 vCPUs (Intel Xeon).", "r²SCAN single point with electric field gradients on a coarser k-mesh as a check (16 atoms, 384 k-points, spin-polarised): 14 min on 16 vCPUs (Intel Xeon).", "r²SCAN single point (16 atoms, 384 k-points, spin-polarised): 17 min on 16 vCPUs (Intel Xeon).", "Together these used 13 vCPU-hours."]}}